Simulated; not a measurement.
{"formula": "RbNbOCl4", "space_group": "C2", "property": "effective masses", "method": {"name": "r²SCAN+rVV10 without spin–orbit coupling or phonons, as the bare bands' conductivity masses, averaged over each edge's carriers at 300 K", "program": "The DFT code and BoltzTraP2 26.3.1", "known_error": "We have no test on bands as narrow as its holes', whose masses depend strongly on the functional, and whose real carriers often hop as small polarons, while in our tests the electrons' masses of 12 semiconductors were 8% off HSE06's."}, "notes": ["A carrier's mass is the harmonic mean over directions.", "The distance to the next band is the least at one k-point, among the states within 0.1 eV of the edge.", "Coordinates of k are in the reciprocal axes of the conventional cell.", "The remaining notes are on the crystal's structure and ground state.", "The gap of a halide in r²SCAN+rVV10 is typically 25 to 35% too narrow, by our tests."], "caution": "Some of these results are doubtful; see the notes after them.", "values": {"electron_mass_mₑ": 2.7, "electron_masses_by_direction_mₑ": {"at 8° from c": 1.2, "along b": 5.9, "at 8° from the normal to the bc plane": 12}, "electron_density_of_states_mass_mₑ": 3.5, "effective_density_of_conduction_states_at_300_K_per_cm3": 1.6e+20, "conduction_bottom_at": "zone-boundary point k = (1, 0, 0)", "distance_to_the_next_conduction_band_eV": 0.62, "hole_mass_mₑ": 3.8, "hole_masses_by_direction_mₑ": {"at 3° from a": 1.8, "at 3° from the normal to the ab plane": 8.5, "along b": 9.0}, "hole_density_of_states_mass_mₑ": 11, "effective_density_of_valence_states_at_300_K_per_cm3": 9.3e+20, "valence_top_at": "near k = (0, 0.55, 0)", "distance_to_the_next_valence_band_eV": 0.0}, "structure": {"cell": {"a": 12.056, "b": 4.034, "c": 7.468, "beta": 109.17}, "sites": [["Rb", "2a", 0, 0, 0], ["Nb", "2b", 0, 0.5659, 0.5], ["O", "2b", 0, 1.0005, 0.5], ["Cl", "4c", 0.1424, 0.493, 0.3449], ["Cl", "4c", 0.1508, 0.4944, 0.802]], "relaxed_in": "r²SCAN+rVV10", "starting_structure": "a calculated one, made by putting other elements into a structure from the Materials Project or the Crystallography Open Database and relaxing it with the learned potential PET-OMat"}, "ground_state": {"method": "r²SCAN+rVV10", "program": "dft", "energy_above_hull_meV_per_atom": 2, "magnetic_order": "none"}, "notes_on_the_results": {"notes": ["HSE06 puts the valence top near k = (0, 0.48, 0), so the holes' masses may differ from these.", "The remaining notes are on the crystal's structure and ground state.", "The crystal's strongest bonds, judged by their lengths, formed layers before its relaxation, and now form a three-dimensional network."]}, "run_times": {"this_property": ["r²SCAN+rVV10 single point with band energies, 2 runs (7 atoms, 60 k-points): 6 s (bands at 1 k-point) and 18 s (bands at 86 k-points) on 4 vCPUs (Intel Xeon).", "r²SCAN+rVV10 single point with band energies, 4 runs (7 atoms, 60 k-points): from 6 s (bands at 295 k-points) to 8 s (bands at 320 k-points) on 16 vCPUs (AMD EPYC), summing to 29 s.", "BoltzTraP2, band interpolation and Boltzmann transport (7 atoms, 6 bands, 606 irreducible k-points): 12 s on 4 vCPUs (AMD EPYC).", "Together these used 10 vCPU-minutes."]}}